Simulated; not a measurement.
{"formula": "SnS", "space_group": "Pnma", "property": "point defect", "of": {"defect": "Nd on Sn's site"}, "method": {"name": "HSE06 supercell at one k-point, with the atoms held where r²SCAN+rVV10 left them after a search in PBEsol, and corrected for its size, with the 4f electrons of Nd held in the core, as many as Nd³⁺ has", "program": "VASP 6.6.1, with our DFT code for the band gap and the permittivities, and pydefect 0.10.1 for the correction", "known_error": "This sort of defect wasn't checked systematically, but donors' levels deeper than 0.1 eV were 0.3 eV from measured ones on average, and anion vacancies' 0.5 eV; any level at which the 4f shell of Nd gains or loses an electron is missing, and so is any charge that needs one."}, "notes": ["Charges from +1 to −1 were calculated, in a supercell of 48 atoms whose images lie 9.7 Å apart. There, at one mean-value k-point, away from Γ, VASP relaxed eight defect structures with PBEsol, and then, with r²SCAN+rVV10, the best at each charge that the defect held. A relaxation stops, often at its first step in the second functional, once it is predicted to gain under 4 meV more in the first or 8 meV in the second, and that gain is counted. One that runs out of steps may have up to 50 meV left. The size correction (after Kumagai and Oba) uses a static permittivity of 23 to 33 by axis.", "The 4f electrons of Nd are held in the core, so any band edge, level or trapping that they would bring is left out.", "A DX centre isn't ruled out, since the search has missed that deep state of charge −1 in other such donors. Only the nearest neighbours are listed, so longer bonds may be left out.", "A shallow level's depth isn't the hybrid's own, since the model takes its mass and permittivity from the study in r²SCAN."], "caution": "Some of these results are doubtful; see the notes after them.", "values": {"host_band_gap_eV": 1.18, "stable_charges": [1, 0], "further_charges_may_be_stable": true, "transition_levels": [{"charges": "+1/0", "above_valence_band_eV": 1.18, "below_conduction_band_eV": 0.0, "kind": "shallow donor"}]}, "structure": {"cell": {"a": 11.176, "b": 3.956, "c": 4.444}, "sites": [["Sn", "4c", 0.1186, 0.25, 0.1289], ["S", "4c", 0.3501, 0.25, 0.0154]], "relaxed_in": "r²SCAN+rVV10", "starting_structure": "a measured one from the Crystallography Open Database"}, "ground_state": {"method": "r²SCAN+rVV10", "program": "our DFT code", "energy_above_hull_meV_per_atom": 0, "magnetic_order": "none"}, "notes_on_the_results": {"notes": ["VASP then ran HSE06 on two of the defect's structures and on the perfect cell, with the atoms held. Those are the states that were stable in r²SCAN or might become so, and the hybrid hasn't tested any other charge. The valence-band top is the perfect cell's highest level, moved by r²SCAN's step from its k-point to the true top, and the gap of 1.2 eV is HSE06's by our DFT code. These values leave out spin–orbit coupling, which narrows the ground state's gap by 0.02 eV.", "As the Fermi level rises through the gap, the defect's charge goes from +1 to 0. (+1/0) is shallow: no deeper state of its electron was found, and a hydrogen-like model with a calculated band mass of 0.25 free-electron masses binds it by under 0.01 eV. No negative state was found to be stable in the gap.", "Counting from the valence-band top, the study from r²SCAN+rVV10's energies, in the same gap, has (+1/0) shallow, under 0.01 eV from the conduction-band bottom by a hydrogen-like model.", "At a charge of +1, it has 6 S at 2.85 to 3.11 Å and 2 Sn at 3.40 to 3.45 Å, where Sn had 3 S at 2.64 Å and 2 Sn at 3.50 Å, and lies 0.4 Å off the site.", "In HSE06 some of the charge is in a band at a charge of 0, so that state is left out.", "These further numbers aren't settled. A state at a charge of 0 isn't counted, since some of the charge is in a band. If it is counted, then by HSE06's own states, at +1 and 0, (+1/0) lies 0.41 eV inside the conduction band. The energy of so spread an electron depends on the cell. At its one k-point, the perfect crystal's lowest empty level lies 0.61 eV above the conduction-band bottom, and the electron gains up to 0.11 eV by exchange with itself.", "The remaining notes are on the crystal's structure and ground state.", "At its size, the gap in r²SCAN+rVV10 is typically 20 to 40% too narrow, by our tests, and can be under half the real one."]}, "run_times": {"this_property": ["Our DFT code, r²SCAN single point, 2 runs (8 atoms): 4 s (50 k-points) and 9 s (210 k-points) on 4 vCPUs (Intel Xeon 6975P-C).", "Our DFT code, r²SCAN single point with band energies, 5 runs (8 atoms): from 5 s (50 k-points, bands at 6 k-points) to 11 s (50 k-points, bands at 35 k-points) on 4 vCPUs, summing to 38 s.", "Our DFT code, HSE06 single point with band energies (8 atoms, 72 k-points, bands at 8 k-points): 2.0 min on 16 vCPUs (AMD EPYC).", "Our DFT code, r²SCAN DFPT Γ-point phonons, permittivity and Born charges with their ground state (8 atoms, 120 k-points, 360-point k-mesh for the density and further k-points of its own for the field's response): 6.5 min on 4 vCPUs (Intel Xeon Platinum 8488C).", "pydefect, finite-size charge corrections, 8 runs: 2 to 3 s each on 4 vCPUs (AMD EPYC), summing to 20 s.", "Its runs, timed or not, include those on the perfect crystal, and the semilocal search for the defect's structures."]}}